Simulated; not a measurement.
{"formula": "Sc2HfAl9", "space_group": "P4/mmm", "property": "relaxed structure and formation energy", "method": {"name": "r²SCAN", "program": "dft", "known_error": "On alloys and other crystals with few anions or none in our tests, it missed measured formation enthalpies by 0.05 eV per atom and volumes by 1.5% on average. Its competing phases and elements may have used any of our builds. Put on one zero, their energies agreed within 0.13 meV per atom in nine of ten, but about one magnetic run in fifty ended in another state."}, "notes": ["A learned potential took the relaxation's first steps, and DFT finished it. No distortion of lower symmetry was looked for, except any that an order of spins or orbitals brings, so the crystal may be unstable against one.", "The values with spin–orbit coupling rest on a further run, with no atom moved. All the others leave it out.", "The hull is built from a list of measured and predicted phases of these elements, in the same method. Most of those were relaxed by a learned potential and then loosely by DFT, which in a few left the potential's cell as it was.", "In our tests the cohesive energies of 22 transition metals missed by 0.4 eV per atom on average, and a compound carries its elements' errors in proportion.", "The states at the Fermi level are averaged over about 0.1 eV.", "A label such as Al1 counts that element's sites, in the structure's order.", "The formation energy is relative to hcp Sc (ferromagnetic in r²SCAN, unlike the real metal; the moments lower that metal by about 40 meV per Sc atom), hcp Hf and fcc Al.", "Our list of phases has no other structure of this formula, so none was compared."], "values": {"formation_energy_eV_per_atom": -0.462, "energy_above_hull_meV_per_atom": 4, "cohesive_energy_eV_per_atom": 4.36, "band_gap_eV": 0.0, "states_at_fermi_level_per_eV_per_atom": 0.3, "unenhanced_sommerfeld_coefficient_mJ_per_K2_per_mol_of_atoms": 0.71, "density_g_per_cm3": 4.18, "volume_Å3_per_atom": 16.93, "magnetic_order": "none", "formation_energy_with_spin_orbit_eV_per_atom": -0.462, "band_gap_with_spin_orbit_eV": 0.0, "states_at_fermi_level_with_spin_orbit_per_eV_per_atom": 0.3, "dimensions_of_bonding": 3, "is_polar": false, "nearest_neighbours_Å": {"Sc–Al": 2.87, "Al–Al": 2.88, "Hf–Al": 2.88}, "neighbours": {"Sc": "12 Al (4 at 2.87, 4 at 2.88 and 4 at 2.89 Å) [cuboctahedron]", "Hf": "12 Al at 2.88 Å [cuboctahedron]", "Al1": "8 Al at 2.88 Å and 4 Hf at 2.88 Å [cuboctahedron]", "Al2": "8 Al at 2.88 Å and 4 Sc at 2.89 Å [cuboctahedron]", "Al3": "8 Al at 2.88 Å and 4 Sc at 2.88 Å [cuboctahedron]", "Al4": "2 Sc at 2.87 Å, 8 Al at 2.88 Å and 2 Hf at 2.88 Å [cuboctahedron]"}, "lowest_mixture_of_other_formulas": [{"formula": "ScAl3", "space_group": "Pm-3m", "share_of_atoms": 0.667, "formation_energy_eV_per_atom": -0.481, "structure_is_from": "the Materials Project"}, {"formula": "HfAl3", "space_group": "I4/mmm", "share_of_atoms": 0.333, "formation_energy_eV_per_atom": -0.439, "structure_is_from": "the Materials Project"}], "energy_above_that_mixture_meV_per_atom": 4}, "structure": {"cell": {"a": 4.08, "c": 12.206}, "sites": [["Sc", "2g", 0, 0, 0.3325], ["Hf", "1a", 0, 0, 0], ["Al", "1c", 0.5, 0.5, 0], ["Al", "2e", 0, 0.5, 0.5], ["Al", "2h", 0.5, 0.5, 0.3329], ["Al", "4i", 0, 0.5, 0.1666]], "relaxed_in": "r²SCAN", "before_relaxation": {"source": "a calculated one from the Alexandria database", "space_group": "P4/mmm", "cell": {"a": 4.104, "c": 12.267}, "sites": [["Sc", "2g", 0, 0, 0.3325], ["Hf", "1a", 0, 0, 0], ["Al", "1c", 0.5, 0.5, 0], ["Al", "2e", 0, 0.5, 0.5], ["Al", "2h", 0.5, 0.5, 0.3326], ["Al", "4i", 0, 0.5, 0.1659]]}}, "notes_on_the_results": {"notes": ["The relaxed crystal is itself among the listed phases, one from Alexandria.", "No moments survive from a start with parallel spins."]}, "run_times": {"relaxation_and_ground_state": ["The learned potential PET-MAD, first guess at the structure, which DFT may not use (12 atoms): 8 s on 4 vCPUs (AMD EPYC).", "r²SCAN single point, 4 runs (12 atoms): from 9 s (432 k-points) to 15 s (144 k-points, spin-polarised, light settings) on 4 vCPUs (AMD EPYC), summing to 46 s.", "r²SCAN relaxation, 2 runs (12 atoms): 9 s (243 k-points, 5 steps) and 12 s (432 k-points, 4 steps) on 16 vCPUs (AMD EPYC).", "r²SCAN single point with band energies (12 atoms, 256 k-points, bands at 130 k-points): 7 s on 16 vCPUs (AMD EPYC).", "r²SCAN single point with density of states (12 atoms, 147 k-points, 1,176-point k-mesh for the density of states): 8 s on 16 vCPUs (AMD EPYC).", "r²SCAN+SOC single point with density of states (12 atoms, 147 k-points, 1,176-point k-mesh for the density of states): 18 s on 16 vCPUs (AMD EPYC).", "Together these used 18 vCPU-minutes."]}}